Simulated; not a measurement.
{"formula": "MnFe2Ge3", "space_group": "Cmmm", "property": "relaxed structure and formation energy", "method": {"name": "r²SCAN", "program": "dft", "known_error": "On magnetic metals in our tests, it missed measured formation enthalpies by 0.08 eV per atom and volumes by 2% on average. Its competing phases and elements may have used one too. Put on one zero, their energies agreed within 0.13 meV per atom in nine of ten, but about one magnetic run in fifty ended in another state."}, "notes": ["A learned potential took the relaxation's first steps, and DFT finished it. No distortion of lower symmetry was looked for, except any that an order of spins or orbitals brings, so the crystal may be unstable against one.", "The hull is built from a list of measured and predicted phases of these elements, in the same method. Most of those were relaxed by a learned potential and then loosely by DFT, which in a few left the potential's cell as it was.", "In our tests the cohesive energies of 22 transition metals missed by 0.4 eV per atom on average, and a compound carries its elements' errors in proportion.", "The states at the Fermi level are averaged over about 0.1 eV.", "A label such as Ge1 counts that element's sites, in the structure's order.", "The formation energy is relative to antiferromagnetic δ-Mn (lower in r²SCAN than its usual form), ferromagnetic bcc Fe and diamond Ge.", "Our list of phases has no other structure of this formula, so none was compared.", "r²SCAN puts the magnetic metals Cr, Fe and Co too low in energy beside many of their compounds, so one that has been made can seem unstable, most of all where that element is among its competing phases. In our tests, the formation energies of CoSb, Co₂P, Zr₂Co, HfCo₂, FeGe, FeSi and Cr₃Si lay about 0.1 to 0.2 eV per atom above measured ones, but those of Pt's alloys with Cr or Fe (CrPt₃, FePt, FePt₃ and Fe₃Pt) lay about as far below.", "r²SCAN can give a metal moments that are too large, or that the real one lacks, and can choose the wrong order."], "structure": {"cell": {"a": 4.949, "b": 8.704, "c": 4.101}, "sites": [["Mn", "2a", 0, 0, 0], ["Fe", "4e", 0.25, 0.25, 0], ["Ge", "2b", 0.5, 0, 0], ["Ge", "4j", 0, 0.1671, 0.5]], "relaxed_in": "r²SCAN", "before_relaxation": {"source": "a calculated one from the Open Quantum Materials Database", "space_group": "Cmmm", "cell": {"a": 4.98, "b": 8.653, "c": 4.053}, "sites": [["Mn", "2a", 0, 0, 0], ["Fe", "4e", 0.25, 0.25, 0], ["Ge", "2b", 0.5, 0, 0], ["Ge", "4j", 0, 0.1668, 0.5]]}}, "values": {"formation_energy_eV_per_atom": -0.042, "energy_above_hull_meV_per_atom": 54, "cohesive_energy_eV_per_atom": 4.07, "band_gap_eV": 0.0, "states_at_fermi_level_per_eV_per_atom": 0.43, "unenhanced_sommerfeld_coefficient_mJ_per_K2_per_mol_of_atoms": 1.0, "density_g_per_cm3": 7.23, "volume_Å3_per_atom": 14.72, "magnetic_order": "antiferromagnetic", "kind_of_order_is_decided_in_this_method": true, "net_moment_μB_per_formula_unit": 0.0, "dimensions_of_bonding": 3, "is_polar": false, "nearest_neighbours_Å": {"Fe–Fe": 2.47, "Mn–Ge": 2.47, "Fe–Ge": 2.5}, "neighbours": {"Mn": "6 Ge (2 at 2.47 and 4 at 2.51 Å) and 4 Fe at 2.50 Å", "Fe": "2 Fe at 2.47 Å, 6 Ge at 2.50 Å and 2 Mn at 2.50 Å", "Ge1": "2 Mn at 2.47 Å and 4 Fe at 2.50 Å", "Ge2": "4 Fe at 2.50 Å, 2 Mn at 2.51 Å and 3 Ge (2 at 2.86 and 1 at 2.91 Å)"}, "lowest_mixture_of_other_formulas": [{"formula": "MnFeGe", "space_group": "Pnma", "share_of_atoms": 0.5, "formation_energy_eV_per_atom": -0.157, "structure_is_by_analogy": true}, {"formula": "Ge", "share_of_atoms": 0.278}, {"formula": "Fe3Ge", "space_group": "Pm-3m", "share_of_atoms": 0.222, "formation_energy_eV_per_atom": -0.075, "structure_is_from": "the Materials Project"}], "energy_above_that_mixture_meV_per_atom": 54}, "notes_on_the_results": {"notes": ["The relaxed crystal is itself among the listed phases, one from OQMD."]}, "run_times": {"relaxation_and_ground_state": ["The learned potential PET-OMat, first guess at the structure, which DFT may not use (6 atoms): 6 s on 4 vCPUs (Intel Xeon).", "r²SCAN single point, 20 runs: from 5 s (6 atoms, 120 k-points, spin-polarised) to 38 s (6 atoms, 1,000 k-points, spin-polarised) on 4 vCPUs, summing to 7.1 min.", "r²SCAN single point (12 atoms, 256 k-points, spin-polarised, light settings): 9 s on 16 vCPUs (AMD EPYC).", "r²SCAN relaxation, 5 runs (spin-polarised): from 10 s (6 atoms, 420 k-points, 6 steps) to 29 s (12 atoms, 210 k-points, 7 steps) on 16 vCPUs, summing to 96 s.", "r²SCAN single point with band energies (12 atoms, 500 k-points, bands at 223 k-points, spin-polarised): 34 s on 16 vCPUs (Intel Xeon).", "Together these used 66 vCPU-minutes."]}}